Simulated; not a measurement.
{"formula": "SrP8N14", "space_group": "Cmcm", "property": "Seebeck coefficient against doping and temperature", "of": {"carriers": "holes"}, "method": {"name": "Boltzmann equation at a constant relaxation time, on HSE06's bands with spin–orbit coupling, as our own script fitted them to its levels and r²SCAN's", "program": "The DFT code and BoltzTraP2 26.3.1", "known_error": "In our only tests with gaps over 1 eV in r²SCAN, on three oxides and TiCoSb, whose gaps reach 2.2 eV, it fell short of all 14 measured coefficients, typically by a third. Our checks add no k-points between the lines that a note describes, so a value can occasionally be off by several times what they show, above all where many bands cross near an edge, as in a supercell."}, "notes": ["Each mass is that of one parabolic band with as many holes and the same conductivity or Seebeck coefficient.", "The values without an axis are for grains of all orientations side by side.", "While one sign of carrier conducts, the coefficient depends on how the relaxation time changes with energy, and not on its length. The second set of values has scattering in proportion to the density of states, which in doped crystals missed measurements by more, nearly always falling short, and sometimes had the wrong sign.", "The highest power factor is sought among the dopings of 10¹⁷ to 10²¹ per cm³ that give the coefficient the carriers' own sign, and leave the Fermi level within 0.5 eV of the gap.", "Doping only moves the Fermi level in the static crystal's bands, which is crude at 10²¹ per cm³. Phonon drag and polarons are left out, and whether the crystal can be so doped or so heated isn't calculated.", "The remaining notes are on the crystal's structure and ground state.", "The gap in r²SCAN is typically 20 to 30% too narrow, by our tests."], "values": {"net_doping_per_cm3": [1e+18, 1e+19, 1e+20, 1e+21], "seebeck_coefficient_microvolt_per_K": {"300 K": [621, 424, 233, 73], "600 K": [700, 502, 305, 113], "900 K": [739, 541, 343, 148]}, "seebeck_coefficient_with_scattering_by_density_of_states_microvolt_per_K": {"300 K": [554, 356, 170, 55], "600 K": [654, 456, 261, 81], "900 K": [699, 501, 303, 110]}, "seebeck_coefficient_by_axis_microvolt_per_K": {"a": {"300 K": [650, 452, 264, 102], "600 K": [736, 538, 340, 146], "900 K": [776, 578, 380, 185]}, "b": {"300 K": [634, 437, 245, 68], "600 K": [698, 499, 301, 100], "900 K": [728, 530, 331, 131]}, "c": {"300 K": [null, null, null, null], "600 K": [null, null, null, null], "900 K": [null, null, null, null]}}, "conductivity_over_relaxation_time_1e18_per_ohm_m_s": {"300 K": [0.0087, 0.086, 0.81, 5.8], "600 K": [0.006, 0.06, 0.59, 4.7], "900 K": [0.0045, 0.045, 0.44, 3.7]}, "conductivity_over_relaxation_time_by_axis_1e18_per_ohm_m_s": {"a": {"300 K": [0.0043, 0.042, 0.41, 4.1], "600 K": [0.0039, 0.039, 0.39, 3.7], "900 K": [0.0034, 0.034, 0.34, 3.2]}, "b": {"300 K": [0.016, 0.16, 1.5, 12], "600 K": [0.012, 0.12, 1.1, 9.0], "900 K": [0.0084, 0.084, 0.82, 6.6]}, "c": {"300 K": [null, null, null, null], "600 K": [null, null, null, null], "900 K": [null, null, null, null]}}, "fermi_level_below_the_valence_band_top_eV": {"300 K": [-0.12, -0.06, 0.0, 0.1], "600 K": [-0.31, -0.19, -0.07, 0.08], "900 K": [-0.52, -0.34, -0.16, 0.04]}, "conductivity_mass_in_electron_masses": {"300 K": [3.2, 3.3, 3.5, 4.8], "600 K": [4.7, 4.7, 4.8, 6.0], "900 K": [6.2, 6.2, 6.4, 7.6]}, "seebeck_mass_in_electron_masses": {"300 K": [2.7, 2.7, 2.7, 2.5], "600 K": [2.5, 2.5, 2.5, 2.1], "900 K": [2.2, 2.2, 2.2, 2.0]}, "highest_power_factor_over_relaxation_time_1e10_W_per_m_K2_s": {"300 K": 5.1, "600 K": 7.7, "900 K": 8.7}, "doping_at_that_power_factor_per_cm3": {"300 K": 3e+20, "600 K": 4e+20, "900 K": 6e+20}, "seebeck_coefficient_at_that_power_factor_microvolt_per_K": {"300 K": 160, "600 K": 186, "900 K": 190}, "gap_of_these_bands_eV": 5.58}, "structure": {"cell": {"a": 8.62, "b": 5.121, "c": 24.476}, "sites": [["Sr", "4a", 0, 0, 0], ["P", "16h", 0.1658, 0.2185, 0.1889], ["P", "16h", 0.1728, 0.4739, 0.5895], ["N", "8f", 0, 0.1247, 0.1706], ["N", "8f", 0, 0.3811, 0.5759], ["N", "8g", 0.2072, 0.2499, 0.25], ["N", "16h", 0.207, 0.2387, 0.0658], ["N", "16h", 0.2069, 0.4928, 0.6587]], "relaxed_in": "r²SCAN", "starting_structure": "a calculated one from the Open Quantum Materials Database"}, "ground_state": {"method": "r²SCAN", "program": "dft", "energy_above_hull_meV_per_atom": 0, "magnetic_order": "none"}, "notes_on_the_results": {"notes": ["The bands are r²SCAN's, corrected by a fit to HSE06's own levels at 36 k-points. Near the edges the fit misses a point that is left out of it by about 1 meV, on average.", "The bands have a gap of 5.58 eV, against a gap of 4.68 eV in r²SCAN with spin–orbit coupling.", "The sums count the calculated bands' states within 1.2 eV of the band edges, with BoltzTraP2's limit on the Fermi function's argument (fd._FD_XMAX) set to 60. For the second set, our script finds the mean squared velocity at each energy in bins of 0.005 meV, on up to eight randomly shifted k-meshes.", "BoltzTraP2 interpolated the bands from 756 k-points that symmetry leaves distinct, and misses further points near the edges by about 1 meV. The crystal's lattice planes lie up to 24.5 Å apart, so each k-point near a band edge was put on a line of 16 across the zone, at right angles to those planes. As a check, the sums were repeated with lines of half as many, and with a Fourier series that is smoother from one line to the next, each time with other random shifts. That changes the given tables of Seebeck coefficients and conductivities by 5% or less, with a coefficient's size taken as at least 86 μV/K and at most 500. Any that it changes by over 5%, or doesn't give, is null, as is an axis's coefficient wherever its conductivity is. So is any mass or power factor that rests on one, or itself changes by over 10%, or whose best doping isn't settled."]}, "run_times": {"this_property": ["r²SCAN+SOC single point with band energies, 5 runs (46 atoms, 21 k-points): from 31 s to 95 s (both of those: bands at 33 k-points) on 16 vCPUs, summing to 5.7 min.", "Gaussian-process model of a hybrid's correction to the bands, 3 runs: 2 s each on 4 vCPUs (AMD EPYC), summing to 6 s.", "HSE06+SOC single point with band energies, 5 runs (46 atoms, 12 k-points, bands at 6 k-points, light settings): 2.1 to 3.4 min each on 32 vCPUs (Intel Xeon), summing to 13 min.", "r²SCAN+SOC single point with band energies, 11 runs (46 atoms, 21 k-points): from 87 s to 6.4 min (both of those: bands at 58 k-points) on 16 vCPUs (Intel Xeon), summing to 30 min.", "BoltzTraP2, band interpolation and Boltzmann transport, 3 runs (46 atoms, 18 bands): from 26 s (420 irreducible k-points) to 1.7 min (756 irreducible k-points) on 4 vCPUs (AMD EPYC), summing to 3.6 min.", "Together these used 17 vCPU-hours."]}}